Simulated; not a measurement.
{"formula": "C20H24Cl6Sn2", "space_group": "P-1", "property": "orbital make-up of the electronic states", "method": {"name": "r²SCAN+rVV10, with Löwdin's projections of the states", "program": "our DFT code", "known_error": "In our tests on 61 crystals, our DFT code and VASP agreed within 0.05 eV on a centre and 1 point on a share nine times in ten, but another choice of orbitals often changes a share by 10 to 60% of itself, and typically moves a centre by 0.1 eV, or by 0.3 for an early metal's d and 0.7 for a metal's p."}, "notes": ["Our DFT code projects the states on free atoms' orbitals, made orthogonal by Löwdin's method, and our own script averages over energy, so counts and shares are approximate.", "A shell's centre is the mean energy of the middle 80% of its filled states, over all its element's atoms, and its marks are the means around their 10% and 90% points. Its count includes its share of the bonds, so a formally empty shell has one too.", "The shares of the highest filled and the lowest empty state are means over any states that are degenerate with them. Those within 0.3 eV can differ, since a flatter band nearby can outweigh that state.", "The rest of the states lies in shells that aren't named, such as most elements' outer s, or in no orbital, as between the atoms.", "These states are calculated without spin–orbit coupling, which would split Sn 5p.", "The remaining notes are on the crystal's structure and ground state.", "In a crystal of molecules, the gap in r²SCAN+rVV10 was typically 35 to 45% narrower than by G₀W₀ in our tests."], "caution": "The crystal's structure or ground state is in some doubt; see the notes after the results.", "values": {"filled_shells": {"Sn 5s": {"electrons_per_atom": 1.1, "centre_eV": -8.87, "lower_mark_eV": -16.3, "upper_mark_eV": -4.7}, "Sn 5p": {"electrons_per_atom": 1.7, "centre_eV": null, "lower_mark_eV": null, "upper_mark_eV": -3.2}, "C 2p": {"electrons_per_atom": 3.2, "centre_eV": null, "lower_mark_eV": null, "upper_mark_eV": -1.7}, "H 1s": {"electrons_per_atom": 0.7, "centre_eV": -5.49, "lower_mark_eV": -9.9, "upper_mark_eV": -2.8}, "Cl 3p": {"electrons_per_atom": 5.4, "centre_eV": -3.23, "lower_mark_eV": -5.3, "upper_mark_eV": -2.3}}, "shares_within_0.3_eV_of_the_valence_band_top_percent": {"C 2p": 97, "H 1s": 2, "the rest": 1}, "shares_within_0.3_eV_of_the_conduction_band_bottom_percent": {"Sn 5s": 38, "Cl 3p": 29, "C 2p": 17, "Sn 5p": 4, "H 1s": 3, "the rest": 10}, "shares_of_the_highest_filled_state_percent": {"C 2p": 97, "H 1s": 2, "the rest": 1}, "shares_of_the_lowest_empty_state_percent": {"Sn 5s": 38, "Cl 3p": 27, "C 2p": 18, "H 1s": 4, "Sn 5p": 3, "the rest": 11}}, "structure": {"cell": {"a": 6.505, "b": 8.864, "c": 10.469, "alpha": 90.12, "beta": 88.5, "gamma": 80.72}, "sites": [["Sn", "2i", 0.0715, 0.0879, 0.2174], ["C", "2i", 0.0263, 0.3039, 0.1217], ["C", "2i", 0.0905, 0.5072, 0.5397], ["C", "2i", 0.1723, 0.3909, 0.6233], ["C", "2i", 0.1905, 0.6362, 0.5337], ["C", "2i", 0.2194, 0.3321, 0.0463], ["C", "2i", 0.3453, 0.4017, 0.6956], ["C", "2i", 0.3632, 0.647, 0.6062], ["C", "2i", 0.3658, 0.4588, 0.2359], ["C", "2i", 0.4089, 0.3418, 0.1269], ["C", "2i", 0.4446, 0.5296, 0.6883], ["H", "2i", -0.0274, 0.3896, 0.1952], ["H", "2i", 0.1036, 0.2881, 0.6317], ["H", "2i", 0.1029, 0.7072, 0.9401], ["H", "2i", 0.1375, 0.7295, 0.4697], ["H", "2i", 0.1771, 0.4402, -0.0048], ["H", "2i", 0.2601, 0.244, 0.9725], ["H", "2i", 0.246, 0.4268, 0.301], ["H", "2i", 0.3026, 0.5712, 0.1974], ["H", "2i", 0.4066, 0.3073, 0.7569], ["H", "2i", 0.4689, 0.2289, 0.166], ["H", "2i", 0.4392, 0.7468, 0.5959], ["H", "2i", 0.4661, 0.629, 0.9359], ["Cl", "2i", 0.2293, 0.0204, 0.7507], ["Cl", "2i", 0.2437, 0.0554, 0.4101], ["Cl", "2i", 0.2805, 0.9044, 0.0868]], "relaxed_in": "r²SCAN+rVV10", "starting_structure": "a measured one from the Crystallography Open Database"}, "ground_state": {"method": "r²SCAN+rVV10", "program": "our DFT code", "energy_above_hull_meV_per_atom": 88, "magnetic_order": "none"}, "notes_on_the_results": {"notes": ["Part of Sn 5p lies far down, among the s bands, which pull its lower mark down to −15.7 eV, and can pull its centre too, which comes out at −7.18 eV, so neither is given as a value.", "Part of C 2p lies far down, among the s bands, which pull its lower mark down to −10.9 eV, and can pull its centre too, which comes out at −5.21 eV, so neither is given as a value.", "Energies are from the valence-band top, and states are counted down to −12 eV, or −17 for Sn 5s, Sn 5p, C 2p and Cl 3p. A shell may have gaps between its marks, so its centre is a mean and needn't be a level. Weight in a distant band can pull a mark far out, and the centre too.", "The remaining notes are on the crystal's structure and ground state.", "The crystal's relaxation moved far from the starting structure."]}, "run_times": {"this_property": ["Our DFT code, r²SCAN+rVV10 single point with density of states (52 atoms, 36 k-points, 378-point k-mesh for the density of states): 2.8 min on 16 vCPUs (AMD EPYC)."]}}